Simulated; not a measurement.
{"formula": "Ba12IrAu6", "space_group": "R-3", "property": "relaxed structure and formation energy", "method": {"name": "r²SCAN", "program": "dft", "known_error": "On alloys and other crystals with few anions or none in our tests, it missed measured formation enthalpies by 0.05 eV per atom and volumes by 1.5% on average. Its competing phases and elements may have used any of our builds. Put on one zero, their energies agreed within 0.13 meV per atom in nine of ten, but about one magnetic run in fifty ended in another state."}, "notes": ["A learned potential took the relaxation's first steps, and DFT finished it. No distortion of lower symmetry was looked for, except any that an order of spins or orbitals brings, so the crystal may be unstable against one.", "The values with spin–orbit coupling rest on a further run, with no atom moved. All the others leave it out.", "The hull is built from a list of measured and predicted phases of these elements, in the same method. Most of those were relaxed by a learned potential and then loosely by DFT, which in a few left the potential's cell as it was.", "In our tests the cohesive energies of 22 transition metals missed by 0.4 eV per atom on average, and a compound carries its elements' errors in proportion.", "The states at the Fermi level are averaged over about 0.1 eV.", "A label such as Ba1 counts that element's sites, in the structure's order.", "The formation energy is relative to bcc Ba, fcc Ir and fcc Au.", "Our list of phases has no other structure of this formula, so none was compared."], "values": {"formation_energy_eV_per_atom": -0.563, "energy_above_hull_meV_per_atom": 4, "cohesive_energy_eV_per_atom": 3.31, "band_gap_eV": 0.0, "states_at_fermi_level_per_eV_per_atom": 0.61, "unenhanced_sommerfeld_coefficient_mJ_per_K2_per_mol_of_atoms": 1.43, "density_g_per_cm3": 6.14, "volume_Å3_per_atom": 42.98, "magnetic_order": "none", "formation_energy_with_spin_orbit_eV_per_atom": -0.555, "band_gap_with_spin_orbit_eV": 0.0, "states_at_fermi_level_with_spin_orbit_per_eV_per_atom": 0.65, "dimensions_of_bonding": 3, "is_polar": false, "nearest_neighbours_Å": {"Ba–Ir": 3.02, "Ba–Au": 3.2}, "neighbours": {"Ba1": "4 Au at 3.20 to 3.47 Å and 3 Ba at 4.11 Å", "Ba2": "1 Ir at 3.02 Å and 3 Au (1 at 3.37, 1 at 3.41 and 1 at 3.80 Å)", "Ir": "6 Ba at 3.02 Å [octahedron, angles 86 to 94°]", "Au": "7 Ba at 3.20 to 3.80 Å"}, "lowest_mixture_of_other_formulas": [{"formula": "Ba3Au2", "space_group": "R-3", "share_of_atoms": 0.526, "formation_energy_eV_per_atom": -0.657, "structure_is_from": "the Materials Project"}, {"formula": "Ba4Ir", "space_group": "Cmmm", "share_of_atoms": 0.263, "formation_energy_eV_per_atom": -0.211, "structure_is_from": "OQMD"}, {"formula": "BaAu", "space_group": "Pnma", "share_of_atoms": 0.21, "formation_energy_eV_per_atom": -0.789, "structure_is_from": "the Materials Project"}], "energy_above_that_mixture_meV_per_atom": 4}, "structure": {"cell": {"a": 14.372, "c": 13.696}, "sites": [["Ba", "18f", 0.0264, 0.2172, 0.3957], ["Ba", "18f", 0.0412, 0.195, 0.8831], ["Ir", "3a", 0, 0, 0], ["Au", "18f", 0.0449, 0.2657, 0.6451]], "relaxed_in": "r²SCAN", "before_relaxation": {"source": "a calculated one from the Alexandria database", "space_group": "R-3", "cell": {"a": 14.56, "c": 13.786}, "sites": [["Ba", "18f", 0.0265, 0.2159, 0.3942], ["Ba", "18f", 0.0394, 0.1944, 0.8818], ["Ir", "3a", 0, 0, 0], ["Au", "18f", 0.0437, 0.265, 0.6438]]}}, "notes_on_the_results": {"notes": ["The relaxed crystal is itself among the listed phases, one from Alexandria.", "No lower state came from starting with parallel spins."]}, "run_times": {"relaxation_and_ground_state": ["The learned potential PET-MAD, first guess at the structure, which DFT may not use (19 atoms): 12 s on 4 vCPUs (Intel Xeon).", "r²SCAN single point, 4 runs (19 atoms): from 9 s (54 k-points, light settings) to 21 s (54 k-points, spin-polarised, light settings) on 16 vCPUs (AMD EPYC), summing to 59 s.", "r²SCAN relaxation, 2 runs (19 atoms): 32 s (54 k-points, 6 steps) and 36 s (128 k-points, 2 steps) on 16 vCPUs.", "r²SCAN single point with band energies (19 atoms, 81 k-points, bands at 70 k-points): 26 s on 16 vCPUs (AMD EPYC).", "r²SCAN single point with density of states (19 atoms, 3×3×3 k-mesh, 6×6×6 k-mesh for the density of states): 16 s on 16 vCPUs (AMD EPYC).", "r²SCAN+SOC single point with density of states (19 atoms, 3×3×3 k-mesh, 6×6×6 k-mesh for the density of states): 59 s on 16 vCPUs (AMD EPYC).", "Together these used 62 vCPU-minutes."]}}